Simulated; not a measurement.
{"formula": "Ba6AsSe2Br3", "space_group": "C2/m", "property": "Bader charges", "method": {"name": "r²SCAN+rVV10, with Bader's analysis of the density", "program": "our DFT code", "known_error": "In our tests on over 100 crystals, our DFT code's and VASP's mean charges of an element differed by 0.01 e in the median, and by about 0.3 e at most, in perchlorates, where our DFT code's match a calculation with all the electrons."}, "notes": ["A Bader charge is not an oxidation state: in a salt it's usually smaller, and in an alloy it also counts how the atoms share the space.", "Our own script averages the atoms' charges, and gives any maximum of the density on a bond between two like atoms of a non-metal or metalloid to those atoms.", "Electrons between the atoms, as in an electride, count as an atom's unless the density has a maximum there."], "structure": {"cell": {"a": 8.114, "b": 14.046, "c": 8.074, "beta": 109.59}, "sites": [["Ba", "4i", 0.2521, 0, 0.7688], ["Ba", "8j", 0.2413, 0.1645, 0.2305], ["As", "2a", 0, 0, 0], ["Se", "4g", 0, 0.3334, 0], ["Br", "2d", 0, 0.5, 0.5], ["Br", "4h", 0, 0.1674, 0.5]], "relaxed_in": "r²SCAN+rVV10", "starting_structure": "a calculated one from the Alexandria database"}, "values": {"mean_charges_e": {"Ba": 1.3, "As": -1.95, "Se": -1.53, "Br": -0.93}, "mean_basin_volumes_Å3": {"Ba": 30.0, "As": 45.7, "Se": 42.2, "Br": 41.0}}, "ground_state": {"method": "r²SCAN+rVV10", "program": "our DFT code", "energy_above_hull_meV_per_atom": 0, "magnetic_order": "none"}, "run_times": {"this_property": ["Our DFT code, r²SCAN+rVV10 single point with Bader charges (12 atoms, 6×6×6 k-mesh): 36 s on 16 vCPUs (Intel Xeon)."]}}